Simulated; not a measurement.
{"film": "amorphous InGaZnO₄ of low density (4.75 g/cm³)", "defect": "one H in an oxygen vacancy", "method": "Plane-wave PAW DFT in VASP 6.6.1, with the potentials In_d, Ga_d_GW, Zn, O and H, at 450 eV, in a periodic amorphous cell of about 72 metal atoms, made self-consistent at the one k-point (¼, ¼, ¼). Each run begins with a rough one in PBEsol, which in a charged cell gives a BRMIX warning, as it starts from neutral atoms. Every run is a single point at a structure that r²SCAN relaxed in our DFT code, in a cell that a learned potential had quenched. A defect's structure is a minimum from a search about one site. It needn't be the lowest there, nor its charge the stable one. The cell has one defect for about 100 O, and a uniform background cancels any charge. Its O are matched to the perfect film's by the least movement, which also names any vacant site, and a distance from the defect is from the nearest of that site and its H. r²SCAN and LAK are meta-GGAs, and HSE06 is a screened hybrid. A quadrupole coupling, as NMR sees it, is C_Q = eQV_zz/h, where V_zz is the largest principal value in size of the electric field gradient at the nucleus, with the atoms at rest and no spin. η is that tensor's asymmetry, from 0 to 1, and near 1 the sign of C_Q means little. Q is 2.85783 for ²H, −25.58 for ¹⁷O, 772 for ¹¹⁵In, 107 for ⁷¹Ga and 122 for ⁶⁷Zn, in mb (Pyykkö, Mol. Phys. 116, 1328, 2018), the last good to 8%. The cores are frozen, so their polarisation is left out. The atoms described are any H, any hydroxyl's O, the nearest metal to any H on metal and, where electrons are trapped, the nearby metal or pair of metals whose spheres gain most s electrons in r²SCAN. Beside an H, those must also match the metals that hold the electrons in our DFT code. If that leaves no O or no metal, the most changed one is added, which is that within 4 Å whose 1s level the defect moves most, up or down. In, Ga and Zn count as bonded to O within 2.65, 2.35 and 2.5 Å, and to H within 2.45, 2.2 and 2.25, and H to O within 1.3.", "film's_making": "The film is modelled by 8 cubic, periodic and stoichiometric cells of 168 atoms, with no surface and no hydrogen of their own. A learned potential cooled each from a melt, at 10 K/ps from 1,900 to 700 K, in a swollen box that it then released, which left it less dense, with wider voids. r²SCAN relaxed the cells to zero pressure, though a cube keeps a shear stress of about 1 GPa, and aged them: it put a vacancy (neutral, and +2) or a proton at each O, or a hydride beside each metal atom, relaxed, undid that and relaxed again, and kept any form that was over 0.04 eV lower with no O–O or metal–metal bond. A wider search can still find lower ones. A sputtered or ALD film isn't made so, and its structure may differ.", "known_errors": "Against PySCF's r²SCAN with all electrons in 11 small molecules, the gradients at In, Ga and Zn were on average 10 to 12% too small with the usual potentials, and 2 to 4% with semicore ones, which free the next s and p shells. With either they were about 4% too small at O, and 3% too large at H. In four cells of amorphous InGaZnO₄, semicore potentials raised In's by 10%, Ga's by 9% and Zn's by 4%. No value here is corrected for that. In five defects' cells with the usual potentials, a cutoff of 600 eV or four k-points moved an element's in r²SCAN by under 1% on average. No larger cell was tried, and no second code has repeated a film.", "lab_check": "Against seven measured couplings of Zn, Ga and O in crystalline oxides and hydroxides, r²SCAN's median miss was 20%, which misses our bar of 15%, LAK's 20% and HSE06's 18%. r²SCAN's were 20 to 26% too small at three Ga, 43% at the one Zn, and up to 17% too large at three O. With semicore potentials, which we tried afterwards, its median miss was 18%. We found none at In or H, or in a film.", "series": "Quadrupole couplings: single H atoms in oxygen vacancies in amorphous InGaZnO₄ of low density (4.75 g/cm³)", "cell": {"name": "cell 8, site 141", "atoms_with_no_defect": "In24 Ga24 Zn24 O96", "side_Å": 13.98, "film's_density_g/cm³": 4.75}, "charge": "−1", "hydrogen_is": "H on metal", "metals_about_the_vacant_site_in_the_perfect_film": "In2Ga", "atoms_within_4_Å_of_the_defect_or_described_below,_by_their_numbers_in_this_cell,_xyz_in_Å": "the vacant site: -0.05 -0.28 -0.16; H 167: 0.00 0.00 0.00; Ga 35: -1.22 0.36 0.89; O 159: 0.91 -0.12 -2.53; In 3: 2.17 -1.41 0.74; O 111: -1.74 -1.17 1.91; O 81: -0.77 1.75 2.07; O 107: 1.44 -0.36 2.45; O 164: -2.76 1.03 0.19; Zn 67: 1.11 1.56 2.26; O 138: 3.01 0.08 -0.49; Ga 40: 1.38 -1.89 -2.53; O 79: 0.93 -2.91 1.54; O 127: 2.18 -2.63 -1.00; O 163: -2.63 -0.60 -2.33; O 105: -0.34 -2.54 -2.75; In 2: -0.11 -1.82 2.98; Ga 44: -2.93 1.12 -1.69; O 161: 2.22 2.57 1.12; In 22: 2.45 1.19 -2.45; O 140: -1.64 1.89 -2.71; In 0: -0.97 -0.21 -3.78; Zn 63: -2.73 -2.71 1.39; Ga 32: 3.57 1.70 0.29", "about_this_form": ["In r²SCAN this form's highest filled level lies over the conduction edge or within 0.3 eV of it, so in a larger cell the band may take its electrons.", "Its H is bonded as at charge +1, and metals nearby trap the two further electrons. Except in Ga-rich films with no In, such forms nearly always lie over their site's form at +1 in HSE06, even with the Fermi level at the conduction edge."], "nuclei": [{"nucleus": "²H of atom 167", "is": "an H on metal", "neighbours_(and_how_many_O_each_metal_has)": "Ga at 1.55 Å (3 O); nearest O at 2.69 and 2.82 Å", "C_Q_MHz": {"r²SCAN": 0.076, "LAK": 0.08, "HSE06": 0.077}, "η": {"r²SCAN": 0.02, "LAK": 0.03, "HSE06": 0.02}}, {"nucleus": "¹⁷O of atom 140", "is": "the most changed O within 4 Å", "neighbours_(and_how_many_O_each_metal_has)": "Ga at 1.81 Å (4 O), Zn at 1.86 Å (3 O), In at 2.44 Å (4 O)", "from_the_defect_Å": 3.69, "in_the_perfect_film": "Ga at 1.86 Å (4 O), Zn at 1.92 Å (3 O), In at 2.21 Å (5 O)", "moved_from_there_Å": 0.34, "in_the_perfect_film_in_r²SCAN": {"C_Q_MHz": 5.86, "η": 0.79}, "C_Q_MHz": {"r²SCAN": -6.56, "LAK": -5.99, "HSE06": -6.87}, "η": {"r²SCAN": 0.45, "LAK": 0.47, "HSE06": 0.42}}, {"nucleus": "⁷¹Ga of atom 35", "is": "the nearest metal to an H on metal", "neighbours": "O at 1.82, 1.88 and 1.91 Å; H at 1.55 Å; nearest metal Zn at 2.96 Å", "from_the_defect_Å": 1.55, "in_the_perfect_film": "O at 1.83, 1.83, 1.85 and 1.88 Å; nearest metal Zn at 2.99 Å", "moved_from_there_Å": 0.14, "in_the_perfect_film_in_r²SCAN": {"C_Q_MHz": -11.3, "η": 0.14}, "C_Q_MHz": {"r²SCAN": -27.1, "LAK": -26.7, "HSE06": -27.8}, "η": {"r²SCAN": 0.1, "LAK": 0.1, "HSE06": 0.09}}, {"nucleus": "¹¹⁵In of atom 0", "is": "a metal with a share of the trapped electrons", "neighbours": "O at 2.24, 2.25, 2.44 and 2.63 Å; nearest metal Ga at 3.15 Å", "from_the_defect_Å": 3.74, "in_the_perfect_film": "O at 2.03, 2.07, 2.10, 2.19 and 2.21 Å; nearest metal Ga at 2.85 Å", "moved_from_there_Å": 1.63, "s_electrons_gained_in_r²SCAN": 0.32, "in_the_perfect_film_in_r²SCAN": {"C_Q_MHz": -270, "η": 0.07}, "C_Q_MHz": {"r²SCAN": 188, "LAK": 185, "HSE06": 193}, "η": {"r²SCAN": 0.74, "LAK": 0.72, "HSE06": 0.79}}], "other_atoms_within_4_Å": {"columns": "the atom (and its neighbours), its distance from the defect in Å, C_Q in MHz in the perfect film in r²SCAN, the same here in r²SCAN, LAK and HSE06, and η here in r²SCAN", "rows": ["O 159 (In2Ga) 2.57 4.61 5.19 4.75 5.41 0.36", "In 3 (5 O, was 6 O) 2.65 287 342 339 359 0.36", "O 111 (InGaZn) 2.81 5.37 5.38 4.97 5.58 0.13", "O 81 (Ga2Zn) 2.82 5.44 5.13 -4.65 5.35 0.94", "O 107 (In3Zn) 2.86 2.52 2.35 2.19 2.46 0.81", "O 164 (InGa2) 2.95 5.75 5.50 5.04 5.74 0.36", "Zn 67 (4 O) 2.96 14.2 15.7 15.8 15.9 0.56", "O 138 (In2GaZn) 3.05 -1.52 -1.83 -1.62 -2.02 0.60", "Ga 40 (4 O) 3.21 19.5 9.1 9.0 9.5 0.92", "O 79 (In3) 3.28 4.48 4.07 3.58 4.43 0.70", "O 127 (In2Ga) 3.36 5.11 4.15 3.90 4.35 0.96", "O 163 (In2Ga) 3.39 5.48 5.14 4.63 5.39 0.94", "O 105 (InGa2) 3.46 5.28 4.67 4.22 4.93 0.30", "In 2 (5 O) 3.49 -110 -146 -142 -156 0.46", "Ga 44 (4 O) 3.55 -19.4 -17.2 -17.2 -18.1 0.09", "O 161 (GaZn2) 3.58 3.64 3.94 3.62 4.08 0.27", "In 22 (5 O) 3.66 190 -241 -237 -258 0.86", "Zn 63 (4 O) 3.94 33.0 29.1 29.5 29.7 0.55", "Ga 32 (4 O) 3.96 20.9 20.3 20.3 21.2 0.53"]}, "run_times": ["r²SCAN ground state, with core levels and field gradients, in VASP, 2 runs (168 atoms): 836 to 868 s each on 16 vCPUs (AMD EPYC).", "LAK ground state, with core levels and field gradients, in VASP (168 atoms): 1,095 s on 16 vCPUs (Intel Xeon).", "HSE06 ground state, with core levels and field gradients, in VASP (168 atoms): 2,225 s on 16 vCPUs (AMD EPYC)."]}